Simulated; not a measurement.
{"formula": "NiFeSe4", "space_group": "C2/m", "property": "relaxed structure and formation energy", "method": {"name": "r²SCAN+rVV10", "program": "dft", "known_error": "On layered crystals in our tests, it missed measured formation enthalpies by 0.08 eV per atom and volumes by 1.9% on average. Its competing phases and elements may have used any of our builds. Put on one zero, their energies agreed within 0.13 meV per atom in nine of ten, but about one magnetic run in fifty ended in another state."}, "notes": ["A learned potential took the relaxation's first steps, and DFT finished it. No distortion of lower symmetry was looked for, except any that an order of spins or orbitals brings, so the crystal may be unstable against one.", "The hull is built from a list of measured and predicted phases of these elements, in the same method. Most of those were relaxed by a learned potential and then loosely by DFT, which in a few left the potential's cell as it was.", "In our tests the cohesive energies of 22 transition metals missed by 0.4 eV per atom on average, and a compound carries its elements' errors in proportion.", "The states at the Fermi level are averaged over about 0.1 eV.", "A label such as Se1 counts that element's sites, in the structure's order.", "The formation energy is relative to ferromagnetic fcc Ni, ferromagnetic bcc Fe and trigonal Se.", "A non-collinear magnetic order, of which none was calculated, may be lower.", "Without a U, r²SCAN+rVV10 can turn an insulating sulfide or selenide with moments into a metal, as r²SCAN did GaV₄S₈ in our tests, though most such metals had no gap in HSE06 either.", "r²SCAN+rVV10 can give a metal moments that are too large, or that the real one lacks, and can choose the wrong order."], "values": {"formation_energy_eV_per_atom": -0.288, "energy_above_hull_meV_per_atom": 55, "cohesive_energy_eV_per_atom": 3.73, "band_gap_eV": 0.0, "states_at_fermi_level_per_eV_per_atom": 0.47, "unenhanced_sommerfeld_coefficient_mJ_per_K2_per_mol_of_atoms": 1.11, "density_g_per_cm3": 6.4, "volume_Å3_per_atom": 18.61, "magnetic_order": "antiferromagnetic", "kind_of_order_is_decided_in_this_method": true, "net_moment_μB_per_formula_unit": 0.0, "dimensions_of_bonding": 2, "is_polar": false, "nearest_neighbours_Å": {"Ni–Se": 2.38, "Fe–Se": 2.39}, "neighbours": {"Ni": "6 Se (4 at 2.38 and 2 at 2.40 Å) [NiSe₆ octahedron, angles 85 to 95°]", "Fe": "6 Se (4 at 2.39 and 2 at 2.40 Å) [FeSe₆ octahedron, angles 85 to 95°]", "Se1": "2 Fe at 2.39 Å and 1 Ni at 2.40 Å", "Se2": "2 Ni at 2.38 Å and 1 Fe at 2.40 Å"}, "shortest_distances_of_other_pairs_Å": {"Ni–Ni": 3.47, "Fe–Fe": 3.47, "Ni–Fe": 3.53}, "lowest_mixture_of_other_formulas": [{"formula": "FeSe2", "space_group": "Pnnm", "share_of_atoms": 0.5, "formation_energy_eV_per_atom": -0.341, "structure_is_from": "the Materials Project"}, {"formula": "NiSe2", "space_group": "Pa-3", "share_of_atoms": 0.5, "formation_energy_eV_per_atom": -0.346, "structure_is_from": "the Materials Project"}], "energy_above_that_mixture_meV_per_atom": 55}, "structure": {"cell": {"a": 12.023, "b": 3.474, "c": 6.154, "beta": 119.69}, "sites": [["Ni", "2a", 0, 0, 0], ["Fe", "2d", 0, 0.5, 0.5], ["Se", "4i", 0.1219, 0, 0.787], ["Se", "4i", 0.38, 0, 0.7156]], "relaxed_in": "r²SCAN+rVV10", "before_relaxation": {"source": "a calculated one from the Alexandria database", "space_group": "C2/m", "cell": {"a": 12.185, "b": 3.489, "c": 6.224, "beta": 120.24}, "sites": [["Ni", "2a", 0, 0, 0], ["Fe", "2d", 0, 0.5, 0.5], ["Se", "4i", 0.1211, 0, 0.7893], ["Se", "4i", 0.3806, 0, 0.7094]]}}, "notes_on_the_results": {"notes": ["Through its 6 Se, Ni shares edges with 2 Ni and 4 Fe. Through its 6 Se, Fe shares edges with 4 Ni and 2 Fe.", "The strongest bonds, judged by their lengths, form layers, and the shortest contact between those is Se–Se at 3.34 Å.", "Another structure of this formula, one from the Materials Project in space group P2_1/c, lies 48 meV per atom below the crystal. That structure has a formation energy of −0.336 eV per atom and 16.8 Å³ per atom, and is listed with 12 atoms in its primitive cell. On its own mesh of k-points, that structure's gap is 0.3 eV in r²SCAN+rVV10 (a full calculation may find another magnetic order, and a gap that differs by about 1 eV)."]}, "run_times": {"relaxation_and_ground_state": ["The learned potential PET-OMat, first guess at the structure, which DFT may not use (6 atoms): 10 s on 4 vCPUs (AMD EPYC).", "r²SCAN+rVV10 single point, 5 runs (6 atoms): from 9 s (288 k-points, light settings) to 20 s (288 k-points, spin-polarised, light settings) on 4 vCPUs, summing to 79 s.", "r²SCAN+rVV10 single point, 15 runs (spin-polarised, light settings): from 7 s (6 atoms, 300 k-points) to 34 s (24 atoms, 75 k-points) on 16 vCPUs (AMD EPYC), summing to 4.6 min.", "r²SCAN+rVV10 relaxation, 7 runs (spin-polarised): from 21 s (6 atoms, 384 k-points, 9 steps) to 56 s (12 atoms, 225 k-points, 7 steps) on 16 vCPUs (AMD EPYC), summing to 4.2 min.", "r²SCAN+rVV10 single point (6 atoms, 240 k-points, spin-polarised, light settings): 76 s on 4 vCPUs (AMD EPYC).", "r²SCAN+rVV10 single point (6 atoms, 288 k-points, spin-polarised, light settings): 80 s on 16 vCPUs (AMD EPYC).", "r²SCAN+rVV10 single point with band energies (12 atoms, 384 k-points, bands at 291 k-points, spin-polarised): 40 s on 16 vCPUs (AMD EPYC).", "Together these used 3.1 vCPU-hours."]}}